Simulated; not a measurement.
{"formula": "LaPuCd2Sb2O2", "space_group": "P4mm", "property": "electric field gradients and quadrupole couplings", "method": {"name": "r²SCAN", "program": "dft", "known_error": "In our tests on 74 crystals, none a known magnet or with a U, 83 quadrupole couplings lay typically 10% from the measured ones, but small ones can be far off, and in four salts with nearly degenerate d orbitals Fe's Mössbauer splittings were mostly 1.6 to 3 times too large."}, "notes": ["The gradients are for atoms at rest. Vzz is the tensor's principal value of largest size. A coupling is the size of eQVzz/h, for the isotope's tabulated quadrupole moment Q (Stone, IAEA, INDC(NDS)-0833, 2021). A site's number counts its element's sites in the structure's order.", "Spin–orbit coupling is left out, which can move the gradients at and beside Pu and Sb. In our tests it moved some heavy elements' by next to nothing, and Bi's in Bi₂Se₃ by over half.", "The remaining notes are on the crystal's structure and ground state.", "A partly filled 5f shell has several states in r²SCAN, and a calculation can end in one that is up to 0.1 eV per atom above the lowest, with another gap and another ranking of the magnetic orders.", "r²SCAN puts the filled 5f levels of plutonium too high and the empty ones too low, so the real gap may be much wider than r²SCAN's.", "The ground state's two gaps alone don't show whether spin–orbit coupling has inverted the bands.", "r²SCAN can choose the wrong magnetic order, or give one to a crystal that really has none."], "caution": "The crystal's structure or ground state is in some doubt; see the notes after the results.", "values": {"sites": {"La": {"Vzz_1e21_V_per_m2": 13.0, "asymmetry": 0.0, "isotope": "139La", "quadrupole_coupling_size_MHz": 64.7, "highest_NQR_line_MHz": 13.9}, "Pu": {"Vzz_1e21_V_per_m2": null}, "Cd": {"Vzz_1e21_V_per_m2": 2.6, "asymmetry": 0.61}, "Sb1": {"Vzz_1e21_V_per_m2": 11.3, "asymmetry": 0.05, "Vzz_axis": "along c", "isotope": "121Sb", "quadrupole_coupling_size_MHz": 148, "highest_NQR_line_MHz": 44.4}, "Sb2": {"Vzz_1e21_V_per_m2": 11.5, "asymmetry": 0.02, "Vzz_axis": "along c", "isotope": "121Sb", "quadrupole_coupling_size_MHz": 151, "highest_NQR_line_MHz": 45.4}, "O": {"Vzz_1e21_V_per_m2": -0.39, "asymmetry": 0.5, "isotope": "17O", "quadrupole_coupling_size_MHz": 0.239, "highest_NQR_line_MHz": 0.069}}}, "structure": {"cell": {"a": 4.322, "c": 9.72}, "sites": [["La", "1a", 0, 0, 0], ["Pu", "1b", 0.5, 0.5, 0.2192], ["Cd", "2c", 0.5, 0, 0.6127], ["Sb", "1a", 0, 0, 0.4149], ["Sb", "1b", 0.5, 0.5, 0.8152], ["O", "2c", 0.5, 0, 0.1182]], "relaxed_in": "r²SCAN", "starting_structure": "a calculated one from the Open Quantum Materials Database"}, "ground_state": {"method": "r²SCAN", "program": "dft", "energy_above_hull_meV_per_atom": 32, "magnetic_order": "antiferromagnetic"}, "notes_on_the_results": {"notes": ["In 10²¹ V/m², Vzz comes out as +50.1 (asymmetry 0.01) at Pu. That isn't given as a value, since the f shell may be partly filled, and this calculation can't be relied on for which of its orbitals are filled.", "By Löwdin's projections, Sb1's p orbital along the axis of Vzz holds 1.37 electrons, and the two across it 1.44 each on average; Sb2's p orbital along the axis of Vzz holds 1.40 electrons, and the two across it 1.47 each on average. These counts move charge from anions to cations, so they compare only between sites with like neighbours, and to about 0.03 electron. In our tests an imbalance of under 0.2 electron followed the gradient poorly.", "The gradients are those of the magnetic state, whose order, uneven filling of the orbitals or slight distortion can give a site a gradient or an asymmetry that the structure's symmetry forbids. Where it makes a site's atoms differ, the largest is given. Vzz runs from −0.39 to −0.35 at O. An NQR line leaves out the hyperfine field of that order, which would split it.", "The remaining notes are on the crystal's structure and ground state.", "The ground state's moments on plutonium are the spins alone, without the orbital moments that spin–orbit coupling brings. The real moments on plutonium, and their order, may be quite different, or they may vanish."]}, "run_times": {"this_property": ["r²SCAN single point with electric field gradients (16 atoms, 256 k-points, spin-polarised): 2.9 min on 16 vCPUs (Intel Xeon).", "r²SCAN single point (16 atoms, 256 k-points, spin-polarised): 3.5 min on 16 vCPUs (Intel Xeon).", "Together these used 1.7 vCPU-hours."]}}